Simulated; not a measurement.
{"material": "amorphous Tm₀.₈Tb₀.₂O₁.₅ on Ge", "family": "amorphous insulators on silicon, germanium and other cubic channels", "design": {"channel": "Ge", "host": "Tm", "guest": "Tb", "share": 0.2, "nitrogen": 0}, "what": "one cell of amorphous Tm₀.₈Tb₀.₂O₁.₅", "formula": "Tb8Tm32O60", "method": "Quenched from the melt with the learned potential PET-MAD, which also gave the vibrations, and relaxed with its cell in r²SCAN (our DFT code). The gap with vibrations is from one snapshot, so its difference from the gap at rest is noisy. A gap is at Γ. It passes over one filled level for every 20 anions, and up to as many empty ones that are spread over fewer than ten atoms. The optical permittivity is from r²SCAN in VASP.", "check_against_measurements": {"summary": "This method failed its check, against internal photoemission from one group on 12 channels and photoemission from seven groups on silicon. Between channels, a change in the insulator's conduction edge over the channel's valence edge was 0.68 eV off (root mean square), where 0.5 was allowed and predicting no change gives 0.70. A change of insulator was 0.69 eV off for electrons, against 0.64, and 0.87 for holes, against 0.92. Without silica, both were about twice as far off as predicting no change. Against internal photoemission, the conduction edges of insulators other than silica lay 0.5 eV too low on silicon, on average, and 0.5 eV too high on germanium. Barriers for holes were 0.7 eV too high on average, and Al₂O₃'s and HfO₂'s on silicon 0.9 to 2.3 eV too high. Nine of the alloy channels weren't compared, SiGe among them. The channel's gap, which the barrier for electrons subtracts, is unchecked, as are the density, the permittivity and the bonds.", "properties": {}}, "known_limit": "Where our DFT code holds a lanthanide's 4f shell in the core, it uses pslibrary's PAW files with an added f projector. That projector was set by agreement with VASP, so a repeat in VASP isn't wholly independent.", "caveats": ["The learned potential treated Tb as Y. DFT has Tb with its 4f shell in the core, so the edges leave out any 4f levels.", "The learned potential treated Tm as Lu. DFT has Tm with its 4f shell in the core, so the edges leave out any 4f levels.", "By our own rule, a cell is partly crystallised if its cations' strongest Bragg peak is over half a perfect crystal's. Glassy ones have 0.15 to 0.4 of it, and some lie between.", "The hybrid's gaps of these glasses can miss those of real films by about 2 eV either way. Silica's is 9.9 eV against a measured 8.9 (Afanas'ev and Stesmans, 2000)."], "quench_ps": 14.1, "partly_crystallised": true, "density_g_cm3": 8.669, "optical_permittivity_zz": 3.735, "gap_ev": {"r2scan": 3.909, "hse06": 4.894, "dielectric_dependent_pbe0": 5.786, "dielectric_dependent_pbe0_with_vibrations": 5.617}, "cations": {"Tb": {"anions_around": 6.25, "median_bond_angstrom": 2.292}, "Tm": {"anions_around": 5.969, "median_bond_angstrom": 2.248}}, "largest_force_left_ev_angstrom": 0.042, "structure_from_learned_potential": {"lattice_angstrom": [[11.298, 0.0, 0.0], [0.0, 11.298, 0.0], [0.0, 0.0, 11.298]], "sites_fractional": [["Tb", 0.9565, 0.425, 0.3854], ["Tm", 0.0433, 0.8981, 0.0994], ["Tb", 0.5422, 0.3174, 0.4653], ["Tm", 0.7672, 0.6634, 0.6733], ["Tm", 0.4989, 0.008, 0.8816], ["O", 0.9685, 0.9956, 0.2527], ["O", 0.7118, 0.0447, 0.8643], ["Tm", 0.61, 0.5429, 0.959], ["O", 0.4343, 0.4053, 0.622], ["O", 0.9964, 0.269, 0.0096], ["O", 0.57, 0.6323, 0.58], ["O", 0.983, 0.7389, 0.1913], ["O", 0.1173, 0.7957, 0.7239], ["Tm", 0.2715, 0.2656, 0.3702], ["O", 0.214, 0.8655, 0.2431], ["O", 0.8095, 0.5318, 0.5312], ["O", 0.3786, 0.8921, 0.7785], ["O", 0.9835, 0.4968, 0.7528], ["Tm", 0.4444, 0.5292, 0.2293], ["O", 0.4614, 0.9317, 0.2288], ["Tm", 0.8862, 0.4147, 0.9143], ["O", 0.0364, 0.8007, 0.4208], ["Tb", 0.1448, 0.4521, 0.085], ["O", 0.8352, 0.2602, 0.8025], ["Tm", 0.3556, 0.2481, 0.6829], ["O", 0.4043, 0.1712, 0.4959], ["Tm", 0.3845, 0.8305, 0.3719], ["Tm", 0.5808, 0.0871, 0.2402], ["O", 0.0803, 0.5572, 0.4665], ["O", 0.1833, 0.1188, 0.2934], ["O", 0.599, 0.4582, 0.3375], ["O", 0.5003, 0.1092, 0.7158], ["O", 0.2578, 0.5802, 0.6507], ["Tm", 0.1865, 0.9325, 0.8185], ["O", 0.1968, 0.3304, 0.7745], ["Tm", 0.7513, 0.8519, 0.9031], ["Tm", 0.1371, 0.6879, 0.2919], ["Tm", 0.3001, 0.0365, 0.1612], ["O", 0.479, 0.6503, 0.0837], ["O", 0.8751, 0.7371, 0.8083], ["Tm", 0.8195, 0.3998, 0.6576], ["O", 0.8937, 0.9376, 0.9975], ["O", 0.4403, 0.3236, 0.8574], ["O", 0.6297, 0.1921, 0.0969], ["O", 0.7621, 0.4509, 0.0471], ["Tm", 0.4877, 0.747, 0.7097], ["Tm", 0.8665, 0.8459, 0.3366], ["Tm", 0.6929, 0.6124, 0.4007], ["O", 0.2528, 0.5955, 0.1646], ["O", 0.2798, 0.6848, 0.4208], ["Tm", 0.8867, 0.1127, 0.9229], ["O", 0.2416, 0.0887, 0.7104], ["O", 0.7439, 0.7332, 0.2537], ["Tm", 0.6811, 0.1643, 0.7238], ["O", 0.1297, 0.0668, 0.0638], ["O", 0.7572, 0.0528, 0.6048], ["O", 0.4107, 0.1792, 0.2222], ["O", 0.7196, 0.9806, 0.3652], ["O", 0.2193, 0.5568, 0.922], ["Tm", 0.3429, 0.4769, 0.8023], ["Tm", 0.8461, 0.6185, 0.1272], ["Tm", 0.6715, 0.9058, 0.5421], ["O", 0.8787, 0.2611, 0.2883], ["O", 0.9866, 0.5481, 0.0108], ["O", 0.9634, 0.3243, 0.5598], ["O", 0.7128, 0.693, 0.0143], ["Tb", 0.0647, 0.1683, 0.6418], ["Tm", 0.3156, 0.6898, 0.0019], ["Tm", 0.1799, 0.1965, 0.9256], ["Tm", 0.3765, 0.0071, 0.6001], ["O", 0.9926, 0.0725, 0.4994], ["O", 0.6983, 0.285, 0.575], ["O", 0.7827, 0.7681, 0.4996], ["O", 0.7317, 0.5078, 0.799], ["O", 0.5316, 0.4235, 0.1007], ["O", 0.5773, 0.8881, 0.993], ["O", 0.1061, 0.3606, 0.2618], ["O", 0.1663, 0.8109, 0.9683], ["O", 0.3719, 0.4235, 0.3732], ["Tm", 0.4519, 0.2652, 0.0402], ["Tb", 0.8121, 0.1471, 0.4409], ["Tb", 0.5866, 0.7863, 0.1535], ["Tm", 0.1488, 0.7283, 0.5546], ["O", 0.0431, 0.0814, 0.8237], ["O", 0.1977, 0.2839, 0.5438], ["O", 0.4861, 0.8698, 0.5341], ["O", 0.2614, 0.3112, 0.0488], ["O", 0.4537, 0.6236, 0.8501], ["O", 0.3567, 0.0873, 0.9761], ["Tm", 0.1084, 0.9756, 0.3912], ["Tb", 0.0452, 0.6619, 0.8519], ["O", 0.6542, 0.8171, 0.7295], ["Tb", 0.4001, 0.5585, 0.5094], ["Tm", 0.0297, 0.1883, 0.196], ["Tm", 0.7038, 0.3518, 0.2044], ["Tm", 0.1173, 0.4431, 0.623], ["O", 0.65, 0.2184, 0.3454], ["O", 0.2487, 0.9091, 0.5027], ["O", 0.5057, 0.6854, 0.3289], ["O", 0.8258, 0.5094, 0.2782]]}, "structure_after_r2scan": {"lattice_angstrom": [[11.217, 0.318, 0.051], [0.318, 11.572, 0.267], [0.051, 0.267, 11.285]], "sites_fractional": [["Tb", 0.9537, 0.4223, 0.3908], ["Tm", 0.0487, 0.9003, 0.107], ["Tb", 0.5363, 0.3081, 0.4559], ["Tm", 0.7964, 0.661, 0.68], ["Tm", 0.4881, 0.0035, 0.8758], ["O", 0.9636, 0.9991, 0.2588], ["O", 0.7172, 0.0447, 0.862], ["Tm", 0.6141, 0.5547, 0.9602], ["O", 0.4353, 0.3943, 0.6207], ["O", 0.9923, 0.2696, 0.009], ["O", 0.5562, 0.6256, 0.5702], ["O", 0.9839, 0.739, 0.1963], ["O", 0.1241, 0.8007, 0.7308], ["Tm", 0.2648, 0.2665, 0.3682], ["O", 0.2174, 0.8711, 0.2478], ["O", 0.8104, 0.5317, 0.5306], ["O", 0.3785, 0.8873, 0.7805], ["O", 0.9755, 0.5238, 0.7485], ["Tm", 0.4458, 0.5309, 0.2262], ["O", 0.4659, 0.9338, 0.2342], ["Tm", 0.8878, 0.4203, 0.9128], ["O", 0.0374, 0.8033, 0.4261], ["Tb", 0.1512, 0.4542, 0.0906], ["O", 0.8232, 0.2658, 0.8064], ["Tm", 0.3504, 0.2441, 0.6807], ["O", 0.3979, 0.1697, 0.493], ["Tm", 0.3856, 0.8281, 0.374], ["Tm", 0.5897, 0.0828, 0.2322], ["O", 0.0824, 0.5538, 0.4509], ["O", 0.1859, 0.1189, 0.2958], ["O", 0.5984, 0.4557, 0.3384], ["O", 0.5007, 0.0995, 0.7062], ["O", 0.2527, 0.5753, 0.6508], ["Tm", 0.1822, 0.9355, 0.8212], ["O", 0.1943, 0.335, 0.7742], ["Tm", 0.7573, 0.8585, 0.9037], ["Tm", 0.1378, 0.6786, 0.3026], ["Tm", 0.3032, 0.0381, 0.163], ["O", 0.4829, 0.657, 0.0788], ["O", 0.8839, 0.7491, 0.8098], ["Tm", 0.7953, 0.3968, 0.6557], ["O", 0.8967, 0.9374, 0.0001], ["O", 0.4371, 0.3046, 0.8511], ["O", 0.6431, 0.1988, 0.0942], ["O", 0.7651, 0.4581, 0.0489], ["Tm", 0.4914, 0.7402, 0.7022], ["Tm", 0.8652, 0.8394, 0.337], ["Tm", 0.6864, 0.6111, 0.4035], ["O", 0.2552, 0.5934, 0.1649], ["O", 0.2802, 0.688, 0.4259], ["Tm", 0.881, 0.1162, 0.9296], ["O", 0.2406, 0.0898, 0.7094], ["O", 0.7432, 0.7333, 0.257], ["Tm", 0.6778, 0.1594, 0.7196], ["O", 0.1257, 0.0676, 0.0687], ["O", 0.7594, 0.0468, 0.6044], ["O", 0.4162, 0.1743, 0.2131], ["O", 0.7216, 0.978, 0.3674], ["O", 0.2245, 0.5527, 0.9237], ["Tm", 0.3467, 0.4693, 0.8006], ["Tm", 0.8495, 0.6204, 0.1307], ["Tm", 0.6744, 0.9047, 0.5485], ["O", 0.8768, 0.2661, 0.2913], ["O", 0.9879, 0.5455, 0.0109], ["O", 0.9604, 0.3379, 0.5785], ["O", 0.7155, 0.6981, 0.0137], ["Tb", 0.0608, 0.1756, 0.6427], ["Tm", 0.3175, 0.6844, 0.9931], ["Tm", 0.1774, 0.199, 0.9279], ["Tm", 0.3735, 0.0063, 0.5956], ["O", 0.0002, 0.0867, 0.4978], ["O", 0.6997, 0.2786, 0.5643], ["O", 0.7833, 0.7637, 0.5019], ["O", 0.7323, 0.5166, 0.7999], ["O", 0.5254, 0.4268, 0.091], ["O", 0.5855, 0.9054, 0.0006], ["O", 0.1037, 0.3551, 0.263], ["O", 0.1688, 0.8122, 0.9732], ["O", 0.3685, 0.4177, 0.3654], ["Tm", 0.4578, 0.2679, 0.0396], ["Tb", 0.8116, 0.1355, 0.4338], ["Tb", 0.5842, 0.7869, 0.1532], ["Tm", 0.1555, 0.7383, 0.5629], ["O", 0.0404, 0.0871, 0.8277], ["O", 0.1927, 0.2922, 0.5427], ["O", 0.4896, 0.8693, 0.5332], ["O", 0.2593, 0.3063, 0.047], ["O", 0.4512, 0.615, 0.8461], ["O", 0.35, 0.0853, 0.9737], ["Tm", 0.1071, 0.9754, 0.3911], ["Tb", 0.0518, 0.6639, 0.856], ["O", 0.657, 0.804, 0.7307], ["Tb", 0.3966, 0.5476, 0.5057], ["Tm", 0.0292, 0.1922, 0.1965], ["Tm", 0.7087, 0.3521, 0.2054], ["Tm", 0.1099, 0.4494, 0.6245], ["O", 0.6472, 0.2118, 0.3365], ["O", 0.2476, 0.903, 0.5099], ["O", 0.5018, 0.6814, 0.3219], ["O", 0.8204, 0.508, 0.279]]}, "run_times": ["r²SCAN and HSE06 on the channel's crystal in our DFT code (8 atoms): 44 s on 16 vCPUs (Intel Xeon).", "melt, quench and vibrations of the glass with PET-MAD, 6 runs (100 atoms): 2,456 to 2,581 s each on 4 vCPUs (AMD EPYC).", "r²SCAN relaxation of the glass in our DFT code, 6 runs (100 atoms): 135 to 754 s each on 16 vCPUs (AMD EPYC, Intel Xeon).", "levels of the glass in our DFT code, once with HSE06 and twice with dielectric-dependent PBE0, 6 runs (100 atoms): 477 to 664 s each on 16 vCPUs (Intel Xeon).", "melt and quench of the insulator on the channel with PET-MAD, 10 runs (229 atoms): 609 to 1,451 s each on 16 vCPUs (AMD EPYC, Intel Xeon).", "r²SCAN relaxation of the stack in our DFT code, 10 runs (229 atoms): 296 to 774 s each on 16 vCPUs (AMD EPYC, Intel Xeon)."]}